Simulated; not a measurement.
{"material": "amorphous Ti₀.₆Zr₀.₄O₂ on InGaAs₂", "family": "amorphous insulators on silicon, germanium and other cubic channels", "design": {"channel": "InGaAs2", "host": "Ti", "guest": "Zr", "share": 0.4, "nitrogen": 0}, "what": "one periodic stack of amorphous Ti₀.₆Zr₀.₄O₂ and InGaAs₂(001), with two interfaces", "formula": "Ga24In24Ti28Zr19As40O106", "method": "A stack is periodic, with two abrupt interfaces on InGaAs₂(001), and has no native oxide, interlayer, hydrogen or fixed charge. Both of the channel's faces end in Ga and In. The insulator has just enough extra anions to take the electrons of the faces' cut bonds. The channel is an unstrained, ordered cell of eight atoms, and not a random alloy. The insulator was melted and quenched between the faces by the learned potential PET-MAD, with every mass set to 25 u, under restraints that keep the channel whole, its back bonds free of anions, the anions apart and the film unpolarised. Then r²SCAN relaxed it for up to about eight steps at one k-point, with the channel's inner planes held, and lined up the two sides by the potentials at their atoms. The insulator's edges are medians over 6 cells of the glass alone, which PET-MAD quenched and r²SCAN relaxed. They are from PBE0 with 1/ε∞ of exact exchange, in one snapshot of PET-MAD's zero-point and 300 K vibrations. The channel's edges are HSE06's at r²SCAN's lattice, with the valence edge raised as spin–orbit coupling raises r²SCAN's. The code is our DFT code, but for the channel's lattice and spin–orbit shift and the glass's ε∞, which are VASP's.", "check_against_measurements": {"summary": "This method failed its check, against internal photoemission from one group on 12 channels and photoemission from seven groups on silicon. Between channels, a change in the insulator's conduction edge over the channel's valence edge was 0.68 eV off (root mean square), where 0.5 was allowed and predicting no change gives 0.70. A change of insulator was 0.69 eV off for electrons, against 0.64, and 0.87 for holes, against 0.92. Without silica, both were about twice as far off as predicting no change. Against internal photoemission, the conduction edges of insulators other than silica lay 0.5 eV too low on silicon, on average, and 0.5 eV too high on germanium. Barriers for holes were 0.7 eV too high on average, and Al₂O₃'s and HfO₂'s on silicon 0.9 to 2.3 eV too high. Nine of the alloy channels weren't compared, SiGe among them. The channel's gap, which the barrier for electrons subtracts, is unchecked, as are the density, the permittivity and the bonds.", "properties": {}}, "caveats": ["The potential feels no long-range field, and it sets where the ions near the interface end up, and so the interface's dipole. Melting eight pairs again in r²SCAN moved their mean barriers by up to 0.7 eV, and the standard errors leave that out.", "A stack has a gap if r²SCAN gives it over 0.3 eV at its one k-point. The others are averaged in, and the mean is unsound if they are the majority.", "By our own rule, a cell is partly crystallised if its cations' strongest Bragg peak is over half a perfect crystal's. Glassy ones have 0.15 to 0.4 of it, and some lie between.", "The hybrid's gaps of these glasses can miss those of real films by about 2 eV either way. Silica's is 9.9 eV against a measured 8.9 (Afanas'ev and Stesmans, 2000)."], "this_stack": {"electron_barrier_ev": 1.578, "hole_barrier_ev": 2.87, "r2scan_gap_at_one_k_point_ev": 1.394}, "mean_of_all_stacks": {"electron_barrier_ev": 1.764, "hole_barrier_ev": 2.683, "percent_with_a_gap": 100.0}, "partly_crystallised": false, "strongest_bragg_peak_of_the_cations": 0.343, "mean_atom_of_the_channel_faces": {"bonds_to_insulator_anions": 2.188, "bonds_to_insulator_cations": 0.188, "bonds_along_the_face": 0.0, "share_with_under_four_bonds": 0.0}, "largest_force_left_ev_angstrom": 0.528, "quench_ps": 14.1, "structure_from_learned_potential": {"lattice_angstrom": [[11.782, 0.0, 0.0], [0.0, 11.782, 0.0], [0.0, 0.0, 32.247]], "sites_fractional": [["Ga", 0.0183, 0.0187, 0.4433], ["In", 0.2306, 0.2284, 0.46], ["Ga", 0.9782, 0.464, 0.47], ["In", 0.2779, 0.8175, 0.4651], ["Ga", 0.523, 0.0226, 0.4393], ["In", 0.7462, 0.2696, 0.4637], ["Ga", 0.5169, 0.5426, 0.4629], ["In", 0.7201, 0.7513, 0.4545], ["As", 0.112, 0.377, 0.4173], ["As", 0.3784, 0.137, 0.408], ["As", 0.1233, 0.8713, 0.407], ["As", 0.3782, 0.6458, 0.4179], ["As", 0.6118, 0.3905, 0.4156], ["As", 0.8786, 0.1409, 0.411], ["As", 0.6147, 0.8725, 0.4002], ["As", 0.881, 0.6211, 0.4203], ["Ga", 0.0025, 0.2542, 0.3665], ["In", 0.2542, 0.0029, 0.3629], ["Ga", 0.9949, 0.7413, 0.3675], ["In", 0.2496, 0.5045, 0.37], ["Ga", 0.5028, 0.2598, 0.3661], ["In", 0.7581, 0.0078, 0.3642], ["Ga", 0.4933, 0.7453, 0.3633], ["In", 0.7529, 0.5043, 0.3677], ["As", 0.1151, 0.125, 0.3197], ["As", 0.385, 0.375, 0.3197], ["As", 0.1151, 0.625, 0.3197], ["As", 0.385, 0.875, 0.3197], ["As", 0.6151, 0.125, 0.3197], ["As", 0.885, 0.375, 0.3197], ["As", 0.6151, 0.625, 0.3197], ["As", 0.885, 0.875, 0.3197], ["Ga", 0.0, 0.0, 0.274], ["In", 0.25, 0.25, 0.274], ["Ga", 0.0, 0.5, 0.274], ["In", 0.25, 0.75, 0.274], ["Ga", 0.5, 0.0, 0.274], ["In", 0.75, 0.25, 0.274], ["Ga", 0.5, 0.5, 0.274], ["In", 0.75, 0.75, 0.274], ["As", 0.1151, 0.375, 0.2283], ["As", 0.385, 0.125, 0.2283], ["As", 0.1151, 0.875, 0.2283], ["As", 0.385, 0.625, 0.2283], ["As", 0.6151, 0.375, 0.2283], ["As", 0.885, 0.125, 0.2283], ["As", 0.6151, 0.875, 0.2283], ["As", 0.885, 0.625, 0.2283], ["Ga", 0.0, 0.25, 0.1827], ["In", 0.25, 0.0, 0.1827], ["Ga", 0.0, 0.75, 0.1827], ["In", 0.25, 0.5, 0.1827], ["Ga", 0.5, 0.25, 0.1827], ["In", 0.75, 0.0, 0.1827], ["Ga", 0.5, 0.75, 0.1827], ["In", 0.75, 0.5, 0.1827], ["As", 0.1151, 0.125, 0.137], ["As", 0.385, 0.375, 0.137], ["As", 0.1151, 0.625, 0.137], ["As", 0.385, 0.875, 0.137], ["As", 0.6151, 0.125, 0.137], ["As", 0.885, 0.375, 0.137], ["As", 0.6151, 0.625, 0.137], ["As", 0.885, 0.875, 0.137], ["Ga", 0.9934, 0.0033, 0.0943], ["In", 0.2448, 0.2558, 0.0917], ["Ga", 0.0012, 0.5053, 0.09], ["In", 0.2487, 0.748, 0.0897], ["Ga", 0.5059, 0.9972, 0.0926], ["In", 0.7476, 0.2528, 0.0907], ["Ga", 0.5096, 0.4973, 0.091], ["In", 0.7501, 0.7487, 0.0861], ["As", 0.1162, 0.3816, 0.043], ["As", 0.3988, 0.1377, 0.0525], ["As", 0.1052, 0.8824, 0.0511], ["As", 0.3935, 0.6195, 0.047], ["As", 0.6261, 0.3816, 0.0402], ["As", 0.8764, 0.1169, 0.0474], ["As", 0.6144, 0.8862, 0.0401], ["As", 0.8918, 0.6195, 0.038], ["Ga", 0.007, 0.2307, 0.0066], ["In", 0.2644, 0.0029, 0.0176], ["Ga", 0.9977, 0.7712, 0.9982], ["In", 0.2871, 0.4755, 0.0006], ["Ga", 0.501, 0.2517, 0.9993], ["In", 0.7156, 0.0478, 0.993], ["Ga", 0.47, 0.7737, 0.0024], ["In", 0.8058, 0.4461, 0.9918], ["O", 0.0085, 0.9279, 0.4915], ["Ti", 0.5731, 0.5886, 0.8365], ["O", 0.9109, 0.8579, 0.9641], ["Ti", 0.3293, 0.3495, 0.9157], ["Ti", 0.0963, 0.3634, 0.8438], ["Ti", 0.2538, 0.7704, 0.5839], ["O", 0.6497, 0.8195, 0.7333], ["O", 0.0262, 0.5468, 0.5139], ["O", 0.284, 0.0006, 0.9527], ["O", 0.3041, 0.739, 0.9111], ["O", 0.769, 0.8966, 0.488], ["O", 0.8298, 0.1185, 0.7858], ["O", 0.2749, 0.9808, 0.4964], ["O", 0.617, 0.579, 0.5762], ["O", 0.1852, 0.1097, 0.6566], ["Zr", 0.9482, 0.9444, 0.9135], ["O", 0.0781, 0.4549, 0.7985], ["O", 0.1188, 0.9331, 0.9188], ["Zr", 0.9941, 0.3844, 0.6563], ["O", 0.5769, 0.4866, 0.7319], ["O", 0.3528, 0.783, 0.5261], ["O", 0.1461, 0.6685, 0.5763], ["O", 0.7555, 0.185, 0.5225], ["Ti", 0.5397, 0.9113, 0.6226], ["Zr", 0.5965, 0.3129, 0.8544], ["O", 0.7961, 0.5955, 0.7252], ["Ti", 0.1209, 0.0918, 0.792], ["O", 0.4899, 0.4332, 0.8121], ["O", 0.5483, 0.0746, 0.5589], ["O", 0.0713, 0.7204, 0.7061], ["O", 0.8313, 0.664, 0.6238], ["O", 0.8609, 0.7873, 0.705], ["O", 0.3874, 0.8022, 0.7434], ["O", 0.6562, 0.3091, 0.7923], ["O", 0.3644, 0.6528, 0.5896], ["Zr", 0.2263, 0.5128, 0.6112], ["Zr", 0.494, 0.6778, 0.5472], ["O", 0.389, 0.4348, 0.6207], ["Zr", 0.4403, 0.4936, 0.6733], ["O", 0.4487, 0.9084, 0.6758], ["O", 0.0144, 0.5033, 0.7104], ["O", 0.253, 0.0093, 0.7948], ["O", 0.1557, 0.3542, 0.6374], ["O", 0.2724, 0.5651, 0.67], ["Ti", 0.997, 0.693, 0.8455], ["O", 0.4628, 0.3467, 0.892], ["O", 0.3255, 0.8324, 0.9959], ["Ti", 0.7508, 0.7267, 0.7588], ["O", 0.2288, 0.4241, 0.8691], ["O", 0.8976, 0.7441, 0.5426], ["O", 0.5167, 0.7402, 0.9503], ["O", 0.9714, 0.9883, 0.7073], ["O", 0.511, 0.9549, 0.4924], ["O", 0.0368, 0.5532, 0.6286], ["O", 0.5541, 0.1516, 0.849], ["O", 0.4474, 0.6651, 0.6882], ["O", 0.8103, 0.5005, 0.9315], ["O", 0.5348, 0.8368, 0.5696], ["O", 0.8953, 0.3491, 0.4946], ["O", 0.6011, 0.7003, 0.871], ["Ti", 0.8887, 0.8878, 0.5279], ["Zr", 0.8729, 0.2012, 0.9117], ["O", 0.6216, 0.8076, 0.6556], ["Ti", 0.5121, 0.7926, 0.706], ["O", 0.2372, 0.4227, 0.5596], ["Ti", 0.2678, 0.5863, 0.8858], ["O", 0.2877, 0.2042, 0.5952], ["O", 0.2201, 0.8982, 0.7134], ["O", 0.8944, 0.5831, 0.8542], ["Ti", 0.2286, 0.8337, 0.9469], ["Ti", 0.5295, 0.371, 0.7642], ["O", 0.8596, 0.9312, 0.6365], ["O", 0.9452, 0.8259, 0.8667], ["O", 0.746, 0.3275, 0.7131], ["Zr", 0.9937, 0.8515, 0.743], ["O", 0.6419, 0.1111, 0.4583], ["Ti", 0.045, 0.1163, 0.6906], ["Ti", 0.1209, 0.0164, 0.5285], ["O", 0.8124, 0.0613, 0.9391], ["O", 0.2282, 0.607, 0.7514], ["O", 0.3817, 0.334, 0.9736], ["O", 0.8816, 0.0563, 0.8644], ["O", 0.0231, 0.6945, 0.7867], ["O", 0.5884, 0.6717, 0.4883], ["Ti", 0.1717, 0.1, 0.9353], ["O", 0.3936, 0.9753, 0.6069], ["O", 0.2853, 0.5064, 0.936], ["Zr", 0.2856, 0.9717, 0.6586], ["Ti", 0.3428, 0.3089, 0.5599], ["O", 0.6016, 0.1659, 0.9721], ["O", 0.1242, 0.1396, 0.7406], ["O", 0.1312, 0.145, 0.988], ["Zr", 0.26, 0.7163, 0.7041], ["Zr", 0.3989, 0.9611, 0.541], ["O", 0.1085, 0.1101, 0.4762], ["O", 0.4704, 0.8933, 0.8776], ["Ti", 0.7421, 0.542, 0.6124], ["O", 0.7896, 0.1722, 0.6005], ["O", 0.3294, 0.2448, 0.5106], ["Zr", 0.8366, 0.3164, 0.5579], ["O", 0.4687, 0.5092, 0.5185], ["Ti", 0.4414, 0.2091, 0.7001], ["O", 0.9624, 0.3593, 0.8755], ["Ti", 0.4703, 0.7507, 0.898], ["Zr", 0.6689, 0.0325, 0.5151], ["Zr", 0.9753, 0.61, 0.5659], ["O", 0.6222, 0.5096, 0.6559], ["O", 0.0155, 0.9726, 0.792], ["O", 0.9724, 0.2504, 0.6931], ["O", 0.3559, 0.0786, 0.7103], ["O", 0.7836, 0.9746, 0.559], ["Zr", 0.9297, 0.6357, 0.6778], ["O", 0.9742, 0.3164, 0.5965], ["O", 0.2479, 0.8025, 0.6413], ["Ti", 0.8876, 0.0411, 0.6012], ["O", 0.5404, 0.2069, 0.7422], ["Ti", 0.1334, 0.2081, 0.6078], ["O", 0.6525, 0.6531, 0.7924], ["O", 0.0233, 0.1223, 0.9159], ["O", 0.1249, 0.738, 0.9668], ["O", 0.1119, 0.1502, 0.5549], ["Ti", 0.8255, 0.4607, 0.8804], ["O", 0.7027, 0.948, 0.8265], ["O", 0.004, 0.1156, 0.6293], ["O", 0.2161, 0.9199, 0.5662], ["O", 0.1334, 0.643, 0.8663], ["O", 0.8367, 0.4739, 0.6585], ["O", 0.8491, 0.8344, 0.7812], ["O", 0.6734, 0.4844, 0.8569], ["Ti", 0.5856, 0.4275, 0.5503], ["O", 0.6809, 0.3989, 0.5116], ["O", 0.6384, 0.0199, 0.6329], ["O", 0.7178, 0.0551, 0.7108], ["O", 0.5203, 0.2169, 0.6533], ["Ti", 0.3444, 0.9632, 0.7532], ["O", 0.4777, 0.9816, 0.7793], ["O", 0.1138, 0.2194, 0.8256], ["Ti", 0.7151, 0.4722, 0.7014], ["Zr", 0.7212, 0.1886, 0.747], ["O", 0.4047, 0.3585, 0.7146], ["O", 0.4098, 0.6122, 0.8619], ["Zr", 0.6152, 0.1892, 0.6019], ["O", 0.9015, 0.2929, 0.9678], ["O", 0.6913, 0.3623, 0.5934], ["Ti", 0.8494, 0.9905, 0.8159], ["O", 0.9928, 0.9693, 0.5644], ["O", 0.8442, 0.496, 0.5702], ["O", 0.7495, 0.2991, 0.8845], ["Zr", 0.7474, 0.9152, 0.6805], ["Ti", 0.0858, 0.5649, 0.7584], ["O", 0.5057, 0.2968, 0.5646], ["Zr", 0.5463, 0.9905, 0.8357], ["O", 0.2495, 0.2179, 0.9113]]}, "structure_after_r2scan": {"lattice_angstrom": [[11.782, 0.0, 0.0], [0.0, 11.782, 0.0], [0.0, 0.0, 32.247]], "sites_fractional": [["Ga", 0.0111, 0.0177, 0.4472], ["In", 0.2382, 0.199, 0.4697], ["Ga", 0.976, 0.462, 0.4671], ["In", 0.2717, 0.8152, 0.4637], ["Ga", 0.519, 0.0145, 0.4362], ["In", 0.7329, 0.2608, 0.4596], ["Ga", 0.5103, 0.548, 0.4592], ["In", 0.7264, 0.7487, 0.4524], ["As", 0.1208, 0.3629, 0.4216], ["As", 0.3756, 0.136, 0.4088], ["As", 0.1149, 0.8722, 0.4089], ["As", 0.3727, 0.6489, 0.4153], ["As", 0.6024, 0.3901, 0.4142], ["As", 0.8773, 0.1392, 0.4116], ["As", 0.6172, 0.8687, 0.3989], ["As", 0.8848, 0.6191, 0.4185], ["Ga", 0.0051, 0.2527, 0.3677], ["In", 0.25, 0.9997, 0.3638], ["Ga", 0.994, 0.7421, 0.3665], ["In", 0.2457, 0.4984, 0.3709], ["Ga", 0.5002, 0.258, 0.3654], ["In", 0.7584, 0.0076, 0.3639], ["Ga", 0.4923, 0.7437, 0.3623], ["In", 0.7505, 0.502, 0.3677], ["As", 0.1151, 0.125, 0.3197], ["As", 0.385, 0.375, 0.3197], ["As", 0.1151, 0.625, 0.3197], ["As", 0.385, 0.875, 0.3197], ["As", 0.6151, 0.125, 0.3197], ["As", 0.885, 0.375, 0.3197], ["As", 0.6151, 0.625, 0.3197], ["As", 0.885, 0.875, 0.3197], ["Ga", 0.0, 0.0, 0.274], ["In", 0.25, 0.25, 0.274], ["Ga", 0.0, 0.5, 0.274], ["In", 0.25, 0.75, 0.274], ["Ga", 0.5, 0.0, 0.274], ["In", 0.75, 0.25, 0.274], ["Ga", 0.5, 0.5, 0.274], ["In", 0.75, 0.75, 0.274], ["As", 0.1151, 0.375, 0.2283], ["As", 0.385, 0.125, 0.2283], ["As", 0.1151, 0.875, 0.2283], ["As", 0.385, 0.625, 0.2283], ["As", 0.6151, 0.375, 0.2283], ["As", 0.885, 0.125, 0.2283], ["As", 0.6151, 0.875, 0.2283], ["As", 0.885, 0.625, 0.2283], ["Ga", 0.0, 0.25, 0.1827], ["In", 0.25, 0.0, 0.1827], ["Ga", 0.0, 0.75, 0.1827], ["In", 0.25, 0.5, 0.1827], ["Ga", 0.5, 0.25, 0.1827], ["In", 0.75, 0.0, 0.1827], ["Ga", 0.5, 0.75, 0.1827], ["In", 0.75, 0.5, 0.1827], ["As", 0.1151, 0.125, 0.137], ["As", 0.385, 0.375, 0.137], ["As", 0.1151, 0.625, 0.137], ["As", 0.385, 0.875, 0.137], ["As", 0.6151, 0.125, 0.137], ["As", 0.885, 0.375, 0.137], ["As", 0.6151, 0.625, 0.137], ["As", 0.885, 0.875, 0.137], ["Ga", 0.9968, 0.9997, 0.0939], ["In", 0.2478, 0.2524, 0.0913], ["Ga", 0.0032, 0.5015, 0.0894], ["In", 0.2515, 0.7444, 0.0896], ["Ga", 0.5074, 0.9953, 0.092], ["In", 0.7496, 0.2503, 0.0905], ["Ga", 0.5108, 0.4952, 0.0907], ["In", 0.753, 0.7447, 0.0858], ["As", 0.1192, 0.376, 0.0415], ["As", 0.3991, 0.1325, 0.0511], ["As", 0.108, 0.8777, 0.0503], ["As", 0.3937, 0.6135, 0.0457], ["As", 0.6272, 0.3778, 0.0399], ["As", 0.8786, 0.1124, 0.0478], ["As", 0.6163, 0.8811, 0.04], ["As", 0.8925, 0.6123, 0.0374], ["Ga", 0.0107, 0.2222, 0.006], ["In", 0.2656, 0.997, 0.0152], ["Ga", 0.0027, 0.762, 0.9983], ["In", 0.2925, 0.4646, 0.9987], ["Ga", 0.506, 0.2439, 0.9987], ["In", 0.7207, 0.0406, 0.9935], ["Ga", 0.4727, 0.7673, 0.0017], ["In", 0.8085, 0.4339, 0.9912], ["O", 0.9973, 0.9209, 0.4946], ["Ti", 0.5699, 0.5659, 0.8368], ["O", 0.9134, 0.8431, 0.9634], ["Ti", 0.3358, 0.3352, 0.9133], ["Ti", 0.0971, 0.3491, 0.8434], ["Ti", 0.2557, 0.7543, 0.5822], ["O", 0.6398, 0.7996, 0.7311], ["O", 0.0195, 0.5419, 0.5128], ["O", 0.2867, 0.99, 0.9503], ["O", 0.3063, 0.7221, 0.9102], ["O", 0.7588, 0.8834, 0.4939], ["O", 0.8368, 0.1022, 0.783], ["O", 0.2579, 0.9808, 0.4927], ["O", 0.6054, 0.5862, 0.5719], ["O", 0.1377, 0.0614, 0.6562], ["Zr", 0.9489, 0.9291, 0.9127], ["O", 0.0781, 0.4418, 0.7991], ["O", 0.1191, 0.9183, 0.9196], ["Zr", 0.9425, 0.3385, 0.6461], ["O", 0.5506, 0.4945, 0.7277], ["O", 0.348, 0.7871, 0.5231], ["O", 0.1574, 0.6327, 0.5792], ["O", 0.7362, 0.1856, 0.5217], ["Ti", 0.5355, 0.9082, 0.6184], ["Zr", 0.6015, 0.2893, 0.8489], ["O", 0.7799, 0.5854, 0.7242], ["Ti", 0.1048, 0.0829, 0.7878], ["O", 0.5072, 0.4054, 0.806], ["O", 0.5316, 0.0839, 0.5548], ["O", 0.0649, 0.7038, 0.7049], ["O", 0.8147, 0.6526, 0.6279], ["O", 0.8583, 0.7706, 0.7038], ["O", 0.3815, 0.7952, 0.7399], ["O", 0.6666, 0.2718, 0.7896], ["O", 0.3868, 0.6773, 0.5888], ["Zr", 0.1934, 0.4779, 0.6156], ["Zr", 0.4988, 0.6989, 0.5411], ["O", 0.3627, 0.4139, 0.6208], ["Zr", 0.4256, 0.4856, 0.6713], ["O", 0.4394, 0.902, 0.672], ["O", 0.9987, 0.4891, 0.7143], ["O", 0.2413, 0.0134, 0.7871], ["O", 0.1184, 0.329, 0.6435], ["O", 0.2562, 0.5526, 0.6668], ["Ti", 0.9961, 0.6746, 0.845], ["O", 0.4655, 0.3334, 0.8874], ["O", 0.3285, 0.826, 0.995], ["Ti", 0.7386, 0.7111, 0.7591], ["O", 0.2294, 0.4086, 0.8684], ["O", 0.9138, 0.753, 0.5525], ["O", 0.5172, 0.7387, 0.9488], ["O", 0.9443, 0.9696, 0.7106], ["O", 0.4969, 0.9527, 0.4899], ["O", 0.0155, 0.5299, 0.6283], ["O", 0.5482, 0.1307, 0.8498], ["O", 0.4301, 0.6606, 0.6828], ["O", 0.809, 0.4821, 0.9301], ["O", 0.5531, 0.8509, 0.5629], ["O", 0.8769, 0.3553, 0.4886], ["O", 0.6039, 0.6707, 0.8736], ["Ti", 0.8808, 0.8887, 0.5324], ["Zr", 0.8772, 0.1893, 0.9115], ["O", 0.6202, 0.8102, 0.6527], ["Ti", 0.5008, 0.7844, 0.702], ["O", 0.2158, 0.3725, 0.5649], ["Ti", 0.2686, 0.5716, 0.8844], ["O", 0.2985, 0.1809, 0.6156], ["O", 0.2124, 0.8858, 0.7107], ["O", 0.8929, 0.5651, 0.8523], ["Ti", 0.2323, 0.8205, 0.9463], ["Ti", 0.5488, 0.3512, 0.7559], ["O", 0.851, 0.9592, 0.6385], ["O", 0.9478, 0.8054, 0.8672], ["O", 0.6919, 0.3379, 0.7175], ["Zr", 0.9885, 0.8272, 0.7439], ["O", 0.6383, 0.0993, 0.4574], ["Ti", 0.9992, 0.1008, 0.6927], ["Ti", 0.1098, 0.0084, 0.532], ["O", 0.8215, 0.0501, 0.9405], ["O", 0.2251, 0.5929, 0.7479], ["O", 0.3882, 0.3252, 0.9717], ["O", 0.8725, 0.0327, 0.8635], ["O", 0.0229, 0.6803, 0.7861], ["O", 0.5906, 0.6719, 0.4835], ["Ti", 0.1723, 0.0868, 0.9327], ["O", 0.38, 0.9508, 0.6004], ["O", 0.2915, 0.4934, 0.9341], ["Zr", 0.2751, 0.9579, 0.6536], ["Ti", 0.3326, 0.2777, 0.5712], ["O", 0.6116, 0.1623, 0.9722], ["O", 0.0887, 0.1399, 0.7364], ["O", 0.129, 0.1324, 0.9851], ["Zr", 0.2517, 0.7064, 0.702], ["Zr", 0.384, 0.9805, 0.5365], ["O", 0.0884, 0.1135, 0.4835], ["O", 0.4705, 0.869, 0.871], ["Ti", 0.723, 0.5408, 0.6086], ["O", 0.7746, 0.1929, 0.6018], ["O", 0.3281, 0.1804, 0.5253], ["Zr", 0.8089, 0.3331, 0.5484], ["O", 0.4558, 0.5219, 0.514], ["Ti", 0.4387, 0.2002, 0.6959], ["O", 0.9661, 0.346, 0.8755], ["Ti", 0.4724, 0.7331, 0.8962], ["Zr", 0.6535, 0.0251, 0.5148], ["Zr", 0.9724, 0.5994, 0.5659], ["O", 0.5979, 0.5114, 0.6509], ["O", 0.013, 0.9536, 0.7915], ["O", 0.8866, 0.2149, 0.7002], ["O", 0.3408, 0.0733, 0.7035], ["O", 0.77, 0.9841, 0.561], ["Zr", 0.922, 0.6109, 0.6782], ["O", 0.9433, 0.3385, 0.5858], ["O", 0.2374, 0.7916, 0.6391], ["Ti", 0.8646, 0.0611, 0.5998], ["O", 0.5396, 0.1901, 0.7366], ["Ti", 0.1391, 0.1818, 0.6173], ["O", 0.6442, 0.6386, 0.7935], ["O", 0.0261, 0.1074, 0.91], ["O", 0.1304, 0.7251, 0.9676], ["O", 0.1289, 0.1362, 0.5644], ["Ti", 0.8245, 0.4427, 0.8789], ["O", 0.6947, 0.9342, 0.8201], ["O", 0.9756, 0.1615, 0.6331], ["O", 0.1926, 0.9025, 0.5629], ["O", 0.1321, 0.626, 0.8658], ["O", 0.813, 0.4545, 0.6573], ["O", 0.8439, 0.8144, 0.7807], ["O", 0.675, 0.4626, 0.8549], ["Ti", 0.5633, 0.438, 0.5461], ["O", 0.6625, 0.4022, 0.5089], ["O", 0.6155, 0.029, 0.628], ["O", 0.7035, 0.0314, 0.7127], ["O", 0.5217, 0.2289, 0.6505], ["Ti", 0.3345, 0.9597, 0.7469], ["O", 0.4652, 0.9761, 0.7745], ["O", 0.1082, 0.2046, 0.8235], ["Ti", 0.6863, 0.4788, 0.6981], ["Zr", 0.7424, 0.1762, 0.7399], ["O", 0.4033, 0.3454, 0.712], ["O", 0.41, 0.5936, 0.8592], ["Zr", 0.6017, 0.1961, 0.5982], ["O", 0.905, 0.2817, 0.9668], ["O", 0.6727, 0.3753, 0.589], ["Ti", 0.8445, 0.9745, 0.8138], ["O", 0.9753, 0.9917, 0.5659], ["O", 0.8234, 0.5133, 0.5637], ["O", 0.7549, 0.2796, 0.881], ["Zr", 0.7494, 0.8985, 0.682], ["Ti", 0.0824, 0.5488, 0.7575], ["O", 0.4878, 0.3055, 0.563], ["Zr", 0.539, 0.976, 0.8302], ["O", 0.2532, 0.2045, 0.9099]]}, "definitions": "The barrier for holes is the channel's valence edge less the insulator's, and that for electrons is the insulator's conduction edge less the channel's. By our own rule, the glass's valence edge passes over one filled level for every 20 anions, which in oxides usually puts it 0.2 to 0.7 eV under the highest, and with nitrogen can put it further. Its conduction edge passes over up to as many empty levels that are spread over fewer than ten atoms.", "run_times": ["r²SCAN and HSE06 on the channel's crystal in our DFT code (8 atoms): 279 s on 16 vCPUs (AMD EPYC).", "melt, quench and vibrations of the glass with PET-MAD, 6 runs (105 atoms): 2,243 to 2,755 s each on 4 vCPUs (AMD EPYC).", "r²SCAN relaxation of the glass in our DFT code, 6 runs (105 atoms): 144 to 437 s each on 16 vCPUs (AMD EPYC, Intel Xeon).", "levels of the glass in our DFT code, once with HSE06 and twice with dielectric-dependent PBE0, 6 runs (105 atoms): 324 to 544 s each on 16 vCPUs (AMD EPYC, Intel Xeon).", "melt and quench of the insulator on the channel with PET-MAD, 10 runs (241 atoms): 635 to 1,289 s each on 16 vCPUs (AMD EPYC, Intel Xeon).", "r²SCAN relaxation of the stack in our DFT code, 10 runs (241 atoms): 327 to 1,327 s each on 16 vCPUs (AMD EPYC, Intel Xeon)."]}